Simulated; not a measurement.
{"series": "Ti in place of Ga at the dislocations of GaP", "what_changes": "the dislocation", "about": "These values are gathered from the members' own records, and the series may have further members that aren't given here. A pair of members is compared in the methods that have both. The methods disagree on it if two put it in opposite orders, each by more than any stated margin, and it's otherwise too close to tell if one is within that margin. Signs are counted likewise. A percentage is null where the mean size is within the margin. Agreement between methods doesn't show that they're right.", "quantities": [{"quantity": "the binding energy at the best place found, with the Fermi level at mid-gap unless a note says otherwise, in eV (positive for attraction)", "methods_and_checks": ["Plane-wave PAW DFT, on periodic arrays of dislocations 1 to 4 nm apart. r²SCAN relaxed the structures, and the other methods are single points. This kind of calculation missed its small check against measurements. In Si, r²SCAN binds neutral O 44% and neutral B 90% more strongly than measured, and neutral Au 53% more weakly, though measurements average over sites. A weaker check of sites, mostly against images of nitride alloys, passed with 9 of 10: in eight cases in GaN, AlN and diamond (four from one experiment) r²SCAN puts the solute on the observed side of the core, as its size alone would, and in GaN it picks the dislocation that gathers more Al, but not the one that gathers more Mg. Binding energies in other hosts, and the charge levels, are unchecked."], "members": [{"member": "90° Shockley partial (Ga core; double period)", "r²SCAN": 0.53, "HSE06": 0.52, "dielectric-dependent r²SCAN hybrid": 0.54}, {"member": "90° Shockley partial (P core; double period)", "note": "Its charge is −2 at the core and 0 in the perfect crystal. In r²SCAN the clean cell would itself take up charge at that Fermi level, so the neutral line isn't the true reference there. Its record lists other doubts."}, {"member": "30° Shockley partial (Ga core)", "r²SCAN": 0.42, "HSE06": 0.42, "dielectric-dependent r²SCAN hybrid": 0.44}, {"member": "30° Shockley partial (P core)", "note": "Its charge is −2 at the core and 0 in the perfect crystal. Its record lists doubts."}, {"member": "perfect 60° dislocation (Ga core)", "r²SCAN": 0.6, "HSE06": 0.6, "dielectric-dependent r²SCAN hybrid": 0.62}, {"member": "perfect 60° dislocation (P core)", "r²SCAN": 1.15, "HSE06": 1.13, "dielectric-dependent r²SCAN hybrid": 1.14}, {"member": "Lomer edge dislocation (Ga core)", "note": "Its record lists doubts.", "r²SCAN": 0.62, "HSE06": 0.63, "dielectric-dependent r²SCAN hybrid": 0.64}, {"member": "Lomer edge dislocation (P core)", "note": "Its charge is −1 at the core and 0 in the perfect crystal. Its record lists doubts.", "r²SCAN": 0.95, "dielectric-dependent r²SCAN hybrid": 1.04}, {"member": "perfect screw dislocation (glide set)", "r²SCAN": 0.76, "HSE06": 0.77, "dielectric-dependent r²SCAN hybrid": 0.77}]}]}